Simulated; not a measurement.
{"step": "SiI3OH* → SiI3* + OH*", "face": "tetragonal MoSi₂(110)", "about": "Part of a network of reactions for the thermal atomic layer deposition of MoSi2 on itself. The slab was cut from the crystal at rev-vdW-DF2's lattice (a = 3.215, c = 7.867 Å), and is 6.8 Å thick, with its lowest 50% of atoms held and Mo and Si outermost. In rev-vdW-DF2 its surface energy is 8% above that of the lowest face that was tried, (112), at chemical potentials midway between those of the film's equilibria with its two neighbouring solids. In rev-vdW-DF2's tests of this slab with Cl, CO and an adatom, a finer k-mesh than the energies' moved an energy of adsorption by up to 0.005 eV (0.2%), a wider cell (where the site was the same) by 0.007 eV (0.3%), and more held layers by 0.04 eV (2.1%), where the percentages are of those energies' mean size. The film is taken to be this form of the crystal, though it may grow in another, or be amorphous.", "method": "Plane-wave PAW DFT in our DFT code. rev-vdW-DF2 made the structures and vibrations, from starts that learned potentials proposed, and r²SCAN+rVV10, optB88-vdW and RPBE are single points on those structures. optB88-vdW is close kin to rev-vdW-DF2, so their agreement shows little, and RPBE has no dispersion, so it binds large fragments too weakly. A star marks what is adsorbed. Each fragment is alone in its cell on a clean face, where a film that grows is crowded and rough. Energies are electronic, with no zero-point energy unless they say so. The slab is Mo28Si56, with its lowest 42 atoms held, in a cell of 1.25 nm² by 25 Å, with a dipole correction. Its k-mesh is 2×2 shifted for structures and 3×3 for energies, which are extrapolated from a Gaussian smearing of 0.2 eV. Each energy had a search for lower electronic states. rev-vdW-DF2's also tested for a magnet, and the other methods have spin only where it found one. Wavenumbers are with the slab held still, so by the reduced mass the stretch of a bond to one of its atoms is too low, by up to about half where that atom is much the lighter. Reactants and products are each at their lowest found, and apart, from runs that aren't among those timed here. For a metal complex that any cycle doses, a whole silane, H2, O2, O3 and N2O, that is only among the forms in which it lands from the gas. Free molecules and solids were relaxed in rev-vdW-DF2 too, in cells and meshes of their own, and each method has one cutoff for them and the slab. Atoms count as bonded within 1.22 times the sum of their covalent radii plus 0.1 Å, and hollows of different stacking aren't told apart.", "search": "The learned potential PET-MAD began 18 scans and 40 guesses with the bonds half made, and refined the lowest, which it also tried at 24 other places. Another learned potential climbed from 32 copies of the lowest tops. DFT tried 2 of the lowest paths, and a lower one may exist. Moves between sites and conformers are taken to be faster than the step. One calculator jumped between all these structures, which is the likely cause of any warning on its trajectory's energy.", "known_errors": ["Against 15 barriers of small molecules on Ru, Rh, Ir and NiAl, derived from measurements (three are those of functionals that match molecular beams, one of them RPBE), the mean absolute error was 0.41 eV (46% of the mean size) in rev-vdW-DF2, 0.50 (55%) in r²SCAN+rVV10, 0.35 (39%) in optB88-vdW and 0.16 (18%) in RPBE. On average rev-vdW-DF2 put the 7 from the gas 0.56 eV (77%) too low, the 5 splittings on the surface 0.29 eV (31%) too low and the 3 recombinations 0.28 eV (22%) too high. In rev-vdW-DF2, 29 differences between them of over 0.2 eV (0.87 on average) were 58% off, and 86% had the right sign. So rev-vdW-DF2 missed our pass mark (0.2 eV and 25%, with differences under 50% off and 85% right in sign). RPBE met it. Trends between faces are barely tested. No measured case had a halogen, a precursor or a large ligand, or was on Mo or a silicide.", "A random 162 steps were searched again on PET-MAD alone, about three times as hard and from another seed. In rev-vdW-DF2 its top was over 0.1 eV lower (about 14% of a typical barrier) in 24, and that much higher in 11. Only 10 of the lower ones were converged saddles that lead to the products, and those were at most 0.5 eV lower.", "As a test of the program alone, VASP made r²SCAN+rVV10 single points on the same structures for 1099 steps of smaller fragments without spin. Its barriers differed from our DFT code's by a mean 0.004 eV (0.6% of their mean size), and by at most 0.03."], "outcome": "The top is a saddle that was converged on DFT's forces, with a negative curvature along its mode. DFT relaxations from its two sides gave the structures before and after it. Those could stop at 0.05 eV/Å, so either may be a shelf and no true minimum.", "top_above_the_reactants_eV": {"r²SCAN+rVV10": 1.37, "RPBE": 1.14}, "top_above_the_free_molecule_eV": {"r²SCAN+rVV10": -1.53, "optB88-vdW": -1.79, "RPBE": -0.18, "signs": "agree"}, "reaction_energy_eV": {"rev-vdW-DF2": 0.01, "r²SCAN+rVV10": 0.03, "optB88-vdW": 0.07, "RPBE": -0.02, "range": "0.09 eV, of values near zero (0.06 eV without RPBE)", "signs": "too near zero to tell"}, "rates": {"about": "By transition-state theory, at kT/h over the highest in free energy of the top and the two sides, with no tunnelling, diffusion or count of equivalent paths. Where two fragments meet, a constant is per site, and is to be multiplied by both coverages. The adsorbate's atoms vibrate harmonically on a rigid slab, with imaginary modes and those under 50 cm⁻¹ raised to that, which understates the entropy of what is loosely bound.", "°C": [200, 300, 400], "forward": {"rev-vdW-DF2_zero_point_change_to_the_top_eV": -0.04, "rev-vdW-DF2_prefactor_over_the_top_at_300_°C_per_s": "4.5e+12", "log10_rate_constant_per_s": {"rev-vdW-DF2": [-0.1, 2.1, 3.7], "r²SCAN+rVV10": [-1.5, 1.0, 2.7], "optB88-vdW": [-0.2, 2.1, 3.7], "RPBE": [0.9, 3.0, 4.5], "range": [2.4, 2.0, 1.8], "range_without_RPBE": [1.4, 1.1, 1.0]}}, "backward": {"rev-vdW-DF2_zero_point_change_to_the_top_eV": -0.05, "rev-vdW-DF2_prefactor_over_the_top_at_300_°C_per_s": "9.7e+12", "log10_rate_constant_per_s": {"rev-vdW-DF2": [0.3, 2.6, 4.2], "r²SCAN+rVV10": [-0.9, 1.6, 3.3], "optB88-vdW": [0.9, 3.1, 4.6], "RPBE": [1.1, 3.2, 4.7], "range": [2.0, 1.6, 1.4], "range_without_RPBE": [1.8, 1.5, 1.3]}}, "from_the_gas": {"about": "Of an ideal gas that is trapped at every collision, and then either leaves or takes this step, on 15 sites a nm².", "collisions_per_site_and_s_at_10_Pa": [3900.0, 3600.0, 3300.0], "log10_chance_per_collision": {"rev-vdW-DF2": [0.0, 0.0, 0.0], "r²SCAN+rVV10": [0.0, 0.0, 0.0], "optB88-vdW": [0.0, 0.0, 0.0], "RPBE": [-3.8, -3.9, -4.1], "range": [3.8, 3.9, 4.1], "range_without_RPBE": [0.0, 0.0, 0.0]}}}, "in_rev-vdW-DF2": {"apart": {"SiI3OH*": "Si to 1 Si; I to 1 Mo (×3)", "SiI3*": "I to 1 Mo (×2); Si to 1 Mo and 1 Si", "OH*": "O to 1 Mo and 1 Si"}, "along_the_path": {"before": {"eV_against_the_top_on_the_structures_mesh": -0.99, "parting_O1–Si3_Å": 1.74, "bonded": "O to 1 Mo; Si to 1 Si; I to 1 Mo (×2)"}, "top": {"eV_against_the_top_on_the_structures_mesh": 0.0, "parting_O1–Si3_Å": 3.42, "bonded": "O to 1 Mo; Si to 1 Si; I to 1 Mo (×2)"}, "after": {"eV_against_the_top_on_the_structures_mesh": -0.84, "parting_O1–Si3_Å": 3.21, "bonded": "O to 1 Mo and 1 Si; Si to 1 Mo and 1 Si; I to 1 Mo (×2)"}}, "at_the_top": {"bonds_to_the_slab_Å": {"O1–Mo(s)": [2.02], "Si3–Si(s)": [2.46], "I4–Mo(s)": [2.88], "I5–Mo(s)": [2.87]}, "own_bonds_Å": {"O1–H2": 0.98, "Si3–I4": 2.64, "Si3–I5": 2.64, "Si3–I6": 2.55}, "bader_charge_e": -0.94, "bader_charges_e": {"O1": -1.12, "H2": 0.54, "Si3": 0.71, "I4": -0.34, "I5": -0.34, "I6": -0.38}, "work_function_eV": {"clean": 4.45, "with_it": 4.71}, "d_band_centre_of_the_bonded_atoms_when_clean_eV": -0.11, "largest_move_of_a_slab_atom_Å": 0.2, "wavenumbers_cm-1": "39i 22 32 39 61 69 78 94 97 101 131 225 248 254 349 481 653 3559", "structure_Å": "O1 0.00 0.00 1.90; H2 -0.12 0.68 2.60; Si3 -3.28 0.77 2.50; I4 -5.11 -1.11 2.81; I5 -4.38 3.15 2.79; I6 -1.93 0.62 4.66; Mo(s) -0.82 0.27 0.09; Si(s) -3.45 0.78 0.05; Mo(s) -5.18 -1.19 -0.07; Mo(s) -4.34 3.26 -0.08"}}, "run_times": ["a search for a fragment's poses with the learned potential PET-MAD (90 atoms): 1,067 s on 16 vCPUs (AMD EPYC).", "a search for a step's saddles with the learned potential PET-MAD (90 atoms): 1,663 s on 16 vCPUs (Intel Xeon).", "rev-vdW-DF2 search for a saddle and its ends in our DFT code, with the learned potential PET-MAD choosing the steps (90 atoms): 1,005 s on 16 vCPUs (AMD EPYC).", "rev-vdW-DF2 relaxation of a slab in our DFT code (84 atoms): 23 s on 16 vCPUs (AMD EPYC).", "rev-vdW-DF2 single point on a slab in our DFT code, with a search for lower electronic states, 3 runs (84 to 90 atoms): 23 to 959 s each on 16 vCPUs (AMD EPYC, Intel Xeon).", "r²SCAN+rVV10 single point on a slab in our DFT code, with a search for lower electronic states, 2 runs (84 to 90 atoms): 89 to 159 s each on 16 vCPUs (AMD EPYC, Intel Xeon).", "optB88-vdW single point on a slab in our DFT code, with a search for lower electronic states, 2 runs (84 to 90 atoms): 34 to 54 s each on 16 vCPUs (AMD EPYC).", "RPBE single point on a slab in our DFT code, with a search for lower electronic states, 2 runs (84 to 90 atoms): 37 to 50 s each on 16 vCPUs (AMD EPYC).", "searches for saddles and their ends with a learned potential, and not DFT (90 atoms): 18 s on one shared H100.", "rev-vdW-DF2 force constants of an adsorbate by finite differences in our DFT code (90 atoms): 695 s on 16 vCPUs (Intel Xeon)."]}